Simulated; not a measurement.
{"formula": "Li3PO4", "space_group": "Pmn2_1", "property": "effective masses", "method": {"name": "r²SCAN without spin–orbit coupling or phonons, as the bare bands' conductivity masses, averaged over each edge's carriers at 300 K", "program": "The DFT code and BoltzTraP2 26.3.1", "known_error": "We have no test on bands as narrow as its holes', whose masses depend strongly on the functional, and whose real carriers often hop as small polarons, while in our tests the electrons' masses of 12 semiconductors were 8% off HSE06's."}, "notes": ["A carrier's mass is the harmonic mean over directions.", "The distance to the next band is the least at one k-point, among the states within 0.1 eV of the edge.", "Coordinates of k are in the reciprocal axes of the conventional cell.", "The remaining notes are on the crystal's structure and ground state.", "The gap in r²SCAN is typically 20 to 30% too narrow, by our tests."], "values": {"electron_mass_mₑ": 0.63, "electron_masses_by_direction_mₑ": {"along b": 0.61, "along a": 0.63, "along c": 0.64}, "electron_density_of_states_mass_mₑ": 0.62, "effective_density_of_conduction_states_at_300_K_per_cm3": 1.2e+19, "conduction_bottom_at": "Γ", "distance_to_the_next_conduction_band_eV": 2.18, "hole_mass_mₑ": 4.8, "hole_masses_by_direction_mₑ": {"along a": 3.6, "along c": 5.6, "along b": 5.8}, "hole_density_of_states_mass_mₑ": 4.4, "effective_density_of_valence_states_at_300_K_per_cm3": 2.3e+20, "valence_top_at": "zone-boundary point k = (0, 0.5, 0)", "distance_to_the_next_valence_band_eV": 0.1}, "structure": {"cell": {"a": 6.086, "b": 5.213, "c": 4.83}, "sites": [["Li", "2a", 0, 0.1581, 0], ["Li", "4b", 0.2473, 0.3272, 0.5009], ["P", "2a", 0, 0.8254, 0.509], ["O", "2a", 0, 0.1065, 0.4072], ["O", "2a", 0, 0.8198, 0.8285], ["O", "4b", 0.2082, 0.6865, 0.4026]], "relaxed_in": "r²SCAN", "starting_structure": "a measured one from the Crystallography Open Database"}, "ground_state": {"method": "r²SCAN", "program": "dft", "energy_above_hull_meV_per_atom": 0, "magnetic_order": "none"}, "run_times": {"this_property": ["r²SCAN single point with band energies (16 atoms, 72 k-points, bands at 72 k-points): 10 s on 4 vCPUs (AMD EPYC).", "r²SCAN single point with band energies, 4 runs (16 atoms, 72 k-points): from 8 s (bands at 150 k-points) to 10 s (bands at 320 k-points) on 16 vCPUs (AMD EPYC), summing to 37 s.", "BoltzTraP2, band interpolation and Boltzmann transport (16 atoms, 7 bands, 466 irreducible k-points): 11 s on 4 vCPUs (Intel Xeon).", "Together these used 11 vCPU-minutes."]}}